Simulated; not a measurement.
{"formula": "Mg6Rh2Ag", "space_group": "P-3m1", "property": "electric field gradients and quadrupole couplings", "method": {"name": "r²SCAN", "program": "dft", "known_error": "In our tests on 74 crystals, 83 quadrupole couplings of various elements lay typically 10% from the measured ones, and within 25% four times in five, though small ones can be far off."}, "notes": ["The gradients are for atoms at rest. Vzz is the tensor's principal value of largest size. A coupling is the size of eQVzz/h, for the isotope's tabulated quadrupole moment Q (Stone, IAEA, INDC(NDS)-0833, 2021). A site's number counts its element's sites in the structure's order."], "caution": "Some of these results are doubtful; see the notes after them.", "structure": {"cell": {"a": 4.576, "c": 8.531}, "sites": [["Mg", "2c", 0, 0, 0.3076], ["Mg", "2d", "1/3", "2/3", 0.0997], ["Mg", "2d", "1/3", "2/3", 0.4404], ["Rh", "2d", "1/3", "2/3", 0.7633], ["Ag", "1a", 0, 0, 0]], "relaxed_in": "r²SCAN", "starting_structure": "a calculated one from the Alexandria database"}, "values": {"sites": {"Mg1": {"Vzz_1e21_V_per_m2": 1.13, "asymmetry": 0.0, "Vzz_axis": "along c (towards a neighbouring Ag)", "isotope": "25Mg", "quadrupole_coupling_size_MHz": 5.42, "highest_NQR_line_MHz": 1.63}, "Mg2": {"Vzz_1e21_V_per_m2": 0.31, "asymmetry": 0.0, "Vzz_axis": "along c (along its bonds to Mg and Rh)", "isotope": "25Mg", "quadrupole_coupling_size_MHz": 1.5, "highest_NQR_line_MHz": 0.451}, "Mg3": {"Vzz_1e21_V_per_m2": -1.06, "asymmetry": 0.0, "Vzz_axis": "along c (along its bonds to Mg and Rh)", "isotope": "25Mg", "quadrupole_coupling_size_MHz": 5.1, "highest_NQR_line_MHz": 1.53}, "Rh": {"Vzz_1e21_V_per_m2": -1.17, "asymmetry": 0.0}, "Ag": {"Vzz_1e21_V_per_m2": 0.96, "asymmetry": 0.0}}}, "ground_state": {"method": "r²SCAN", "program": "dft", "energy_above_hull_meV_per_atom": 46, "magnetic_order": "none"}, "notes_on_the_results": {"notes": ["At Rh and Ag, a coarser mesh of k-points may change the gradient by up to a quarter, or by 0.04 × 10²¹ V/m² where it is small."]}, "run_times": {"this_property": ["r²SCAN single point with electric field gradients, 2 runs (9 atoms): 9 s (3,087 k-points) and 9 s (1,536 k-points) on 16 vCPUs (AMD EPYC)."]}}